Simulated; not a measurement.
{"material": "amorphous SiO₂/largely crystalline HfO₂ with an oxide layer of 50% Ba and 50% Nb", "family": "dipole layers between amorphous silica and largely crystalline hafnia", "design": {"dopant": "Ba", "codopant": "Nb", "share": 50}, "added_cations_1e14_per_cm2": {"Ba": 3.63, "Nb": 3.63}, "method": "Learned potentials made this structure. NEP89 quenched the two films, and PET-MAD relaxed them, and then, with every mass set to 25 u, melted the middle of the stack at 5000 K, held it at 3200 K for 4.5 ps, cooled it to 1400 K in 9 ps and then to 100 K, and relaxed it. r²SCAN at 500 eV (PAW, Γ point, dipole correction) then relaxed it for up to 12 steps, towards 0.12 eV/Å. Atoms tagged 0 stayed where the potentials put them, and those tagged 2 moved as one body. The undoped stacks' and crystalline oxides' values were calculated beforehand in the DFT code, with the same PAW files. A threshold shift is the vacuum step of a blank, which is the same stack with a layer of HfO₂, less this stack's.", "check_against_measurements": "This method missed its check: for six elements, differences between mean shifts were 0.32 V off, where 0.25 was allowed and predicting no change gives 0.44. That supports a large change's direction, and not its size. The other quantities are unchecked. No measured shift was compared for Ba. No measured shift was compared for Nb.", "limits": "There is no silicon channel, gate metal or fixed charge, and the layer was put at the interface by hand. The potentials have no explicit long-range electrostatics. PET-MAD's energies favour large dipoles more than r²SCAN's do, so it probably exaggerates differences between layers. The slab's free faces can set its gap. The melt's height is fixed by an assumed volume for each oxide, which the added thickness mostly repeats.", "note": "This is one small glass. Its step scatters from glass to glass by 0.6 to 1.2 V, depending on the layer, so only the mean of many is a prediction. A state's shares are as the DFT code divides it among the atoms, and another division would give other shares.", "zero_of_the_shifts": "The blank only adds HfO₂ to HfO₂, which should shift nothing, yet its vacuum step lies 0.26 ± 0.05 V from that of the stack with no layer, for an unknown cause. So the zero of these shifts is unsure by about that much, and those from the blank were mostly more negative than the measured ones.", "threshold_shift_of_all_cells_V": {"mean": -0.804, "standard_error": 0.074, "cells": 128, "mean_from_the_stack_with_no_layer": -0.539}, "r2SCAN": {"vacuum_step_hafnia_less_silica_eV": 0.288, "slab_gap_eV": 3.588, "highest_filled_state_shares": {"Si": 0.0, "O": 0.92, "Hf": 0.07, "Ba": 0.0, "Nb": 0.01}, "lowest_empty_state_shares": {"Si": 0.01, "O": 0.32, "Hf": 0.05, "Ba": 0.01, "Nb": 0.62}, "threshold_shift_V": -1.66, "largest_force_left_eV_per_angstrom": 0.1, "dopants": {"Ba": {"effective_coordination_number": 5.59, "oxygen_bond_angstrom": 2.694, "share_of_its_oxygens_on_Si": 0.56, "share_of_its_oxygens_on_Hf": 0.48}, "Nb": {"effective_coordination_number": 4.58, "oxygen_bond_angstrom": 1.918, "share_of_its_oxygens_on_Si": 0.17, "share_of_its_oxygens_on_Hf": 0.67}}, "Si_O_Si_bridges": 43, "oxygens_on_one_Si": 10, "O_O_bonds": 0}, "structure_from_the_learned_potentials": {"cell_angstrom": [10.5, 10.5, 30.0], "elements": "Si Si Si O Si O Si O O O O Si Si Si Si O O Si O Si Si O O Si O Si O O Si O O Si O Si O Si Si O Si Si Si O O O O O O O O Si O O O O Si O O O O O O O O O O O O O O O O O O Hf Hf O O O O O O O O O Hf O O O O O O O O Hf O O O Hf O Hf O O Hf O Hf Hf Hf O O O Hf O O Hf Hf O O Hf O O Hf Hf O O O Hf Hf O O Hf Hf O Hf O O O O Hf Hf O O Hf O O Ba O O O O O O O O Nb O Nb Ba O O Ba Nb O O Ba O Nb", "tags": "1011110001110111010111011010011010000100011100000101010010010000010101112111121121112221222121112212112211222222221122221121211112112121121212211111111111111111111111", "positions_angstrom": [[3.027, 6.915, 11.53], [4.583, 10.281, 6.314], [5.686, 5.784, 11.271], [0.884, 1.549, 11.007], [10.393, 8.763, 12.206], [8.325, 3.944, 10.306], [7.96, 3.932, 8.7], [3.571, 0.845, 5.556], [2.392, 4.998, 7.818], [2.057, 2.919, 18.966], [5.812, 6.744, 9.904], [8.013, 7.398, 11.827], [2.43, 1.911, 6.073], [2.456, 1.388, 11.303], [4.886, 2.762, 10.746], [3.068, 0.574, 10.008], [4.439, 0.126, 7.917], [2.256, 6.984, 16.97], [9.932, 1.533, 7.572], [8.459, 3.696, 11.931], [9.864, 1.057, 11.282], [4.409, 6.26, 12.108], [4.771, 2.489, 9.094], [2.676, 9.422, 13.061], [0.768, 6.782, 16.209], [3.667, 1.329, 8.718], [3.092, 6.675, 9.908], [2.744, 3.464, 5.645], [8.448, 7.494, 6.871], [9.35, 7.656, 12.775], [6.563, 6.202, 14.831], [3.612, 7.319, 6.601], [1.729, 6.399, 12.21], [7.721, 10.218, 6.132], [0.664, 5.128, 5.952], [2.115, 6.365, 8.649], [6.062, 6.389, 8.339], [5.64, 1.506, 11.37], [2.249, 4.91, 6.193], [8.604, 1.15, 8.426], [9.87, 1.815, 5.968], [5.456, 4.265, 10.814], [0.184, 8.498, 10.598], [8.677, 6.887, 10.399], [9.361, 3.34, 5.631], [0.924, 1.578, 5.504], [7.606, 2.42, 8.241], [9.434, 7.773, 8.148], [8.337, 8.736, 5.83], [9.993, 7.369, 9.612], [4.711, 6.505, 7.479], [3.304, 2.771, 11.335], [7.852, 10.403, 7.745], [9.758, 10.269, 12.234], [9.651, 4.77, 6.374], [9.295, 4.494, 7.947], [0.625, 6.282, 9.252], [6.132, 10.405, 5.787], [3.072, 6.178, 5.545], [9.22, 4.665, 12.99], [4.128, 8.732, 6.015], [7.008, 7.414, 7.564], [8.808, 6.131, 6.04], [6.715, 4.896, 8.329], [2.352, 7.602, 7.61], [1.155, 8.905, 13.206], [8.712, 0.802, 5.389], [3.341, 8.548, 11.84], [2.51, 1.845, 7.7], [9.032, 0.772, 9.916], [7.032, 6.106, 12.115], [9.145, 2.214, 12.098], [8.589, 1.687, 24.538], [5.803, 5.433, 19.183], [8.861, 3.486, 20.448], [5.637, 4.853, 17.198], [7.324, 2.016, 20.46], [8.558, 3.438, 22.583], [4.935, 0.923, 15.826], [6.694, 7.298, 20.286], [0.904, 8.673, 24.611], [4.481, 8.626, 20.919], [6.724, 10.112, 19.731], [2.028, 5.06, 20.699], [4.713, 5.175, 23.068], [8.592, 8.68, 24.547], [8.556, 10.426, 22.591], [4.822, 3.356, 19.05], [5.833, 3.429, 22.771], [3.343, 1.68, 24.55], [8.561, 6.937, 22.582], [1.685, 0.564, 19.883], [0.588, 6.932, 22.782], [3.263, 3.564, 20.463], [2.524, 0.652, 16.992], [8.954, 0.522, 18.518], [3.344, 8.67, 24.538], [7.302, 6.928, 24.164], [9.293, 3.696, 18.415], [9.968, 5.184, 23.069], [4.565, 5.193, 20.883], [5.816, 3.475, 14.872], [7.297, 3.433, 24.164], [3.309, 6.909, 22.59], [5.113, 2.974, 16.558], [8.543, 0.171, 20.428], [9.969, 8.678, 23.08], [3.303, 10.432, 22.593], [3.304, 3.42, 22.584], [3.342, 5.166, 24.544], [9.969, 1.681, 23.076], [0.902, 1.681, 24.606], [0.899, 5.181, 24.602], [7.3, 10.43, 24.172], [7.571, 4.488, 14.512], [4.288, 6.89, 18.903], [0.581, 3.431, 22.785], [2.053, 10.427, 24.181], [6.153, 8.676, 24.595], [0.582, 10.428, 22.798], [8.588, 6.827, 20.435], [5.603, 8.522, 19.088], [6.148, 5.18, 24.593], [0.114, 1.574, 16.753], [8.589, 5.188, 24.534], [2.889, 6.79, 20.365], [5.449, 6.686, 16.313], [1.988, 8.602, 20.396], [7.45, 4.883, 20.083], [2.052, 6.923, 24.174], [5.742, 1.458, 19.423], [9.78, 5.205, 21.006], [4.712, 1.68, 23.073], [9.369, 8.762, 20.733], [6.15, 1.686, 24.597], [9.81, 1.716, 20.982], [5.192, 8.788, 16.862], [4.72, 8.674, 23.071], [8.757, 2.146, 17.272], [5.828, 10.43, 22.787], [8.268, 2.748, 15.439], [2.053, 3.427, 24.172], [5.834, 6.925, 22.773], [3.161, 3.1, 16.178], [0.438, 9.34, 18.281], [7.185, 8.746, 11.807], [1.797, 6.475, 18.446], [2.718, 0.487, 12.604], [0.837, 4.145, 16.732], [4.269, 1.598, 20.938], [6.626, 1.971, 17.651], [9.455, 6.723, 18.603], [8.96, 5.355, 15.965], [3.808, 9.991, 16.267], [3.482, 9.372, 14.449], [1.728, 2.471, 17.228], [1.078, 5.078, 14.099], [6.601, 7.025, 17.915], [7.08, 3.507, 12.736], [6.68, 1.152, 13.718], [10.16, 5.547, 17.291], [3.436, 6.321, 16.085], [2.505, 8.586, 16.983], [5.536, 9.563, 10.307], [4.299, 10.357, 18.926], [3.084, 10.215, 20.516]]}, "structure_after_r2SCAN": {"cell_angstrom": [10.5, 10.5, 30.0], "elements": "Si Si Si O Si O Si O O O O Si Si Si Si O O Si O Si Si O O Si O Si O O Si O O Si O Si O Si Si O Si Si Si O O O O O O O O Si O O O O Si O O O O O O O O O O O O O O O O O O Hf Hf O O O O O O O O O Hf O O O O O O O O Hf O O O Hf O Hf O O Hf O Hf Hf Hf O O O Hf O O Hf Hf O O Hf O O Hf Hf O O O Hf Hf O O Hf Hf O Hf O O O O Hf Hf O O Hf O O Ba O O O O O O O O Nb O Nb Ba O O Ba Nb O O Ba O Nb", "tags": "1011110001110111010111011010011010000100011100000101010010010000010101112111121121112221222121112212112211222222221122221121211112112121121212211111111111111111111111", "positions_angstrom": [[2.976, 6.87, 11.541], [4.583, 10.281, 6.314], [5.644, 5.764, 11.263], [0.866, 1.512, 11.035], [10.325, 8.74, 12.198], [8.302, 3.93, 10.304], [7.96, 3.932, 8.7], [3.571, 0.845, 5.556], [2.392, 4.998, 7.818], [1.762, 2.688, 18.819], [5.787, 6.729, 9.897], [7.97, 7.354, 11.788], [2.43, 1.911, 6.073], [2.44, 1.341, 11.303], [4.862, 2.737, 10.754], [3.034, 0.556, 9.982], [4.439, 0.126, 7.917], [1.96, 6.81, 16.816], [9.932, 1.533, 7.572], [8.391, 3.659, 11.935], [9.833, 1.041, 11.293], [4.38, 6.257, 12.104], [4.771, 2.489, 9.094], [2.611, 9.362, 13.063], [0.475, 6.616, 16.055], [3.667, 1.329, 8.718], [3.075, 6.652, 9.913], [2.744, 3.464, 5.645], [8.448, 7.494, 6.871], [9.276, 7.642, 12.754], [6.31, 6.046, 14.767], [3.612, 7.319, 6.601], [1.691, 6.324, 12.216], [7.721, 10.218, 6.132], [0.664, 5.128, 5.952], [2.115, 6.365, 8.649], [6.062, 6.389, 8.339], [5.579, 1.445, 11.344], [2.249, 4.91, 6.193], [8.604, 1.15, 8.426], [9.87, 1.815, 5.968], [5.393, 4.254, 10.798], [0.144, 8.473, 10.595], [8.661, 6.832, 10.376], [9.361, 3.34, 5.631], [0.924, 1.578, 5.504], [7.606, 2.42, 8.241], [9.434, 7.773, 8.148], [8.337, 8.736, 5.83], [9.977, 7.34, 9.609], [4.711, 6.505, 7.479], [3.274, 2.734, 11.333], [7.852, 10.403, 7.745], [9.692, 10.241, 12.218], [9.651, 4.77, 6.374], [9.295, 4.494, 7.947], [0.618, 6.271, 9.231], [6.132, 10.405, 5.787], [3.072, 6.178, 5.545], [9.106, 4.621, 13.022], [4.128, 8.732, 6.015], [7.008, 7.414, 7.564], [8.808, 6.131, 6.04], [6.715, 4.896, 8.329], [2.352, 7.602, 7.61], [1.08, 8.884, 13.192], [8.712, 0.802, 5.389], [3.256, 8.508, 11.817], [2.51, 1.845, 7.7], [9.037, 0.766, 9.907], [6.997, 6.067, 12.09], [9.122, 2.203, 12.093], [8.238, 1.451, 24.418], [5.479, 5.21, 19.071], [8.543, 3.252, 20.343], [5.254, 4.681, 17.082], [6.998, 1.774, 20.36], [8.208, 3.202, 22.464], [4.706, 0.739, 15.794], [6.357, 7.044, 20.196], [0.554, 8.437, 24.492], [4.152, 8.412, 20.791], [6.416, 9.888, 19.594], [1.706, 4.821, 20.525], [4.362, 4.939, 22.948], [8.242, 8.444, 24.428], [8.205, 10.191, 22.472], [4.502, 3.113, 18.913], [5.482, 3.193, 22.652], [2.992, 1.444, 24.43], [8.211, 6.702, 22.463], [1.376, 0.338, 19.767], [0.238, 6.696, 22.663], [2.943, 3.324, 20.338], [2.229, 0.466, 16.908], [8.666, 0.299, 18.402], [2.994, 8.435, 24.418], [6.952, 6.693, 24.045], [9.063, 3.465, 18.33], [9.618, 4.948, 22.95], [4.23, 4.957, 20.757], [5.621, 3.294, 14.797], [6.947, 3.197, 24.044], [2.959, 6.673, 22.47], [4.83, 2.794, 16.454], [8.223, -0.064, 20.317], [9.618, 8.442, 22.961], [2.953, 10.196, 22.474], [2.954, 3.184, 22.465], [2.992, 4.93, 24.424], [9.619, 1.445, 22.957], [0.551, 1.446, 24.487], [0.549, 4.945, 24.482], [6.95, 10.195, 24.052], [7.376, 4.358, 14.496], [3.963, 6.672, 18.776], [0.23, 3.195, 22.666], [1.703, 10.191, 24.062], [5.803, 8.44, 24.476], [0.232, 10.192, 22.678], [8.254, 6.587, 20.333], [5.312, 8.288, 18.989], [5.797, 4.944, 24.474], [-0.164, 1.382, 16.591], [8.239, 4.952, 24.415], [2.573, 6.553, 20.246], [5.154, 6.506, 16.219], [1.674, 8.371, 20.25], [7.147, 4.643, 19.91], [1.702, 6.687, 24.055], [5.44, 1.237, 19.294], [9.445, 4.969, 20.894], [4.362, 1.444, 22.954], [9.032, 8.528, 20.62], [5.8, 1.45, 24.477], [9.487, 1.478, 20.86], [4.959, 8.573, 16.828], [4.37, 8.439, 22.952], [8.498, 1.942, 17.19], [5.477, 10.194, 22.668], [8.06, 2.581, 15.351], [1.702, 3.191, 24.053], [5.484, 6.689, 22.654], [2.874, 2.878, 15.996], [0.102, 9.08, 18.156], [7.133, 8.696, 11.737], [1.469, 6.268, 18.274], [2.707, 0.428, 12.596], [0.575, 3.976, 16.604], [3.958, 1.351, 20.804], [6.368, 1.825, 17.551], [9.197, 6.539, 18.537], [8.673, 5.204, 15.966], [3.582, 9.837, 16.31], [3.395, 9.226, 14.442], [1.434, 2.282, 17.076], [1.056, 4.846, 14.075], [6.317, 6.779, 17.829], [6.982, 3.418, 12.673], [6.589, 1.036, 13.724], [9.929, 5.378, 17.237], [3.121, 6.144, 15.908], [2.246, 8.4, 16.875], [5.422, 9.506, 10.326], [3.984, 10.133, 18.742], [2.767, 9.984, 20.386]]}, "run_times": ["melt and quench of 2 cells with the learned potential PET-MAD, 64 runs (166 atoms): 2,887 to 5,037 s each on 4 vCPUs (AMD EPYC, Intel Xeon).", "r²SCAN relaxation, 128 runs (166 atoms): 111 to 1,310 s each on 16 vCPUs (AMD EPYC, Intel Xeon).", "HSE06 single point, 4 runs (166 atoms): 377 to 458 s each on 16 vCPUs (AMD EPYC)."]}